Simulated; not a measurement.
{"formula": "Cs5AuBr4", "space_group": "I4/mmm", "property": "relaxed structure and formation energy", "method": {"name": "r²SCAN+rVV10", "program": "our DFT code"}, "notes": ["A learned potential took the relaxation's first steps, and DFT finished it. No distortion of lower symmetry was looked for, except any that an order of spins or orbitals brings, so the crystal may be unstable against one.", "The values with spin–orbit coupling rest on a further run, with no atom moved. All the others leave it out. In our tests on six compounds, our DFT code and VASP differed by 0.01 eV per atom on average in the coupling's effect on the formation energy.", "The hull is built from a list of measured and predicted phases of these elements, in the same method. Most of those were relaxed by a learned potential and then loosely by DFT, which in a few left the potential's cell as it was.", "In our tests the cohesive energies of 22 transition metals missed by 0.4 eV per atom on average, and a compound carries its elements' errors in proportion.", "A label such as Cs1 counts that element's sites, in the structure's order.", "The formation energy is relative to bcc Cs, fcc Au and solid Br₂.", "Our list of phases has no other structure of this formula, so none was compared.", "In our tests on compounds of Rh, Ir, Pd, Pt or Au with oxygen or a halogen, the gap in r²SCAN+rVV10 was typically 30 to 50% narrower than HSE06's, which may itself be too wide."], "structure": {"cell": {"a": 5.096, "c": 36.034}, "sites": [["Cs", "2a", 0, 0, 0], ["Cs", "4e", 0, 0, 0.1999], ["Cs", "4e", 0, 0, 0.4004], ["Au", "2b", 0, 0, 0.5], ["Br", "4e", 0, 0, 0.0998], ["Br", "4e", 0, 0, 0.3002]], "relaxed_in": "r²SCAN+rVV10", "before_relaxation": {"source": "a calculated one from the Alexandria database", "space_group": "I4/mmm", "cell": {"a": 5.224, "c": 36.955}, "sites": [["Cs", "2a", 0, 0, 0], ["Cs", "4e", 0, 0, 0.2], ["Cs", "4e", 0, 0, 0.3995], ["Au", "2b", 0, 0, 0.5], ["Br", "4e", 0, 0, 0.1001], ["Br", "4e", 0, 0, 0.2999]]}}, "values": {"formation_energy_eV_per_atom": -1.656, "energy_above_hull_meV_per_atom": 56, "cohesive_energy_eV_per_atom": 3.02, "band_gap_eV": 2.97, "gap_is_direct": true, "least_direct_gap_eV": 2.97, "density_g_per_cm3": 4.19, "volume_Å3_per_atom": 46.79, "magnetic_order": "none", "formation_energy_with_spin_orbit_eV_per_atom": -1.642, "band_gap_with_spin_orbit_eV": 2.9, "least_direct_gap_with_spin_orbit_eV": 2.9, "dimensions_of_bonding": 3, "is_polar": false, "nearest_neighbours_Å": {"Cs–Au": 3.59, "Cs–Br": 3.59}, "neighbours": {"Cs1": "2 Br at 3.59 Å and 4 Au at 3.60 Å", "Cs2": "6 Br (4 at 3.60 and 2 at 3.61 Å) [CsBr₆ octahedron]", "Cs3": "1 Au at 3.59 Å and 5 Br (4 at 3.60 and 1 at 3.61 Å)", "Au": "6 Cs (2 at 3.59 and 4 at 3.60 Å) [octahedron]", "Br1": "6 Cs (1 at 3.59, 4 at 3.60 and 1 at 3.61 Å)", "Br2": "6 Cs (4 at 3.60 and 2 at 3.61 Å)"}, "lowest_mixture_of_other_formulas": [{"formula": "CsBr", "space_group": "Pm-3m", "share_of_atoms": 0.8, "formation_energy_eV_per_atom": -2.06, "structure_is_from": "the Materials Project"}, {"formula": "CsAu", "space_group": "Cmcm", "share_of_atoms": 0.2, "formation_energy_eV_per_atom": -0.321, "structure_is_from": "Alexandria"}], "energy_above_that_mixture_meV_per_atom": 56}, "notes_on_the_results": {"notes": ["The CsAu in the mixture lies 4 meV per atom below a measured form, which is in space group Pm-3m (COD 1517937).", "The relaxed crystal is itself among the listed phases, one from Alexandria.", "No moments survive from a start with parallel spins.", "The band gap is direct, at the zone-boundary point k = (0.5, 0, 0.5). Here k is in the reciprocal axes of the conventional cell."], "on_the_method": {"known_error": "On compounds with a large volume per atom in our tests, it missed measured formation enthalpies by 0.06 eV per atom and volumes by 1.7% on average. Its competing phases and elements may have used any of our builds. Put on one zero, their energies agreed within 0.13 meV per atom in nine of ten, but about one magnetic run in fifty ended in another state."}}, "run_times": {"relaxation_and_ground_state": ["The learned potential PET-MAD, first guess at the structure, which DFT may not use (10 atoms): 10 s on 4 vCPUs (AMD EPYC).", "Our DFT code, r²SCAN+rVV10 single point, 2 runs (10 atoms, 25 k-points): 8 s (spin-polarised) and 10 s on 4 vCPUs (Intel Xeon).", "Our DFT code, r²SCAN+rVV10 relaxation (10 atoms, 25 k-points, 5 steps): 23 s on 4 vCPUs (Intel Xeon).", "Our DFT code, r²SCAN+rVV10 relaxation (10 atoms, 81 k-points, 2 steps): 4 s on 16 vCPUs (AMD EPYC).", "Our DFT code, r²SCAN+rVV10 single point with band energies, 2 runs (10 atoms, 25 k-points): 17 s (bands at 30 k-points) and 20 s (bands at 13 k-points) on 4 vCPUs (Intel Xeon).", "Our DFT code, r²SCAN+rVV10+SOC single point with band energies (10 atoms, 25 k-points, bands at 7 k-points): 10 s on 16 vCPUs (Intel Xeon).", "Together these used 9.6 vCPU-minutes."]}}